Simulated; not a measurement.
{"formula": "Sb2S3", "space_group": "P2_1/c", "property": "Seebeck coefficient against doping and temperature", "of": {"carriers": "holes"}, "method": {"name": "Boltzmann equation at a constant relaxation time, on r²SCAN's bands with spin–orbit coupling and without rVV10", "program": "The DFT code and BoltzTraP2 26.3.1", "known_error": "In our only tests with gaps over 1 eV in r²SCAN, on three oxides and TiCoSb, whose gaps reach 2.2 eV, it fell short of all 14 measured coefficients, typically by a third. Our checks add no k-points between the lines that a note describes, so a value can occasionally be off by several times what they show, above all where many bands cross near an edge, as in a supercell."}, "notes": ["Each mass is that of one parabolic band with as many holes and the same conductivity or Seebeck coefficient.", "The values without an axis are for grains of all orientations side by side. In so low a symmetry the axes are the conductivity's principal ones, which are found anew at each doping and temperature.", "While one sign of carrier conducts, the coefficient depends on how the relaxation time changes with energy, and not on its length. The second set of values has scattering in proportion to the density of states, which in doped crystals missed measurements by more, nearly always falling short, and sometimes had the wrong sign.", "The highest power factor is sought among the dopings of 10¹⁷ to 10²¹ per cm³ that give the coefficient the carriers' own sign, and leave the Fermi level within 0.5 eV of the gap.", "Doping only moves the Fermi level in the static crystal's bands, which is crude at 10²¹ per cm³. Phonon drag and polarons are left out, and whether the crystal can be so doped or so heated isn't calculated.", "The remaining notes are on the crystal's structure and ground state.", "The gap in r²SCAN+rVV10 is typically 20 to 30% too narrow, by our tests."], "caution": "The crystal's structure or ground state is in some doubt; see the notes after the results.", "values": {"net_doping_per_cm3": [1e+18, 1e+19, 1e+20, 1e+21], "seebeck_coefficient_microvolt_per_K": {"300 K": [593, 396, 210, 69], "600 K": [693, 495, 300, 124], "900 K": [746, 548, 351, 163]}, "seebeck_coefficient_with_scattering_by_density_of_states_microvolt_per_K": {"300 K": [522, 325, 139, 12], "600 K": [619, 421, 226, 58], "900 K": [679, 480, 284, 101]}, "seebeck_coefficient_by_axis_microvolt_per_K": {"best conducting": {"300 K": [586, 390, 204, 62], "600 K": [685, 487, 292, 117], "900 K": [739, 540, 343, 156]}, "second": {"300 K": [601, 404, 218, 79], "600 K": [701, 503, 308, 127], "900 K": [747, 549, 351, 159]}, "third": {"300 K": [607, 409, 220, 80], "600 K": [710, 512, 316, 141], "900 K": [769, 571, 374, 189]}}, "conductivity_over_relaxation_time_1e18_per_ohm_m_s": {"300 K": [0.027, 0.27, 2.6, 18], "600 K": [0.019, 0.19, 1.9, 15], "900 K": [0.014, 0.14, 1.4, 11]}, "conductivity_over_relaxation_time_by_axis_1e18_per_ohm_m_s": {"best conducting": {"300 K": [0.051, 0.5, 4.7, 31], "600 K": [0.034, 0.34, 3.2, 24], "900 K": [0.024, 0.24, 2.3, 19]}, "second": {"300 K": [0.02, 0.2, 2.0, 16], "600 K": [0.016, 0.16, 1.5, 12], "900 K": [0.012, 0.12, 1.1, 9.6]}, "third": {"300 K": [0.011, 0.11, 1.1, 8.6], "600 K": [0.0089, 0.089, 0.87, 7.2], "900 K": [0.0071, 0.071, 0.7, 6.1]}}, "undoped_seebeck_coefficient_microvolt_per_K": {"900 K": -72}, "undoped_seebeck_coefficient_with_scattering_by_density_of_states_microvolt_per_K": {"900 K": -477}, "undoped_seebeck_coefficient_by_axis_microvolt_per_K": {"best conducting": {"900 K": -51}, "second": {"900 K": -195}, "third": {"900 K": 21}}, "undoped_conductivity_over_relaxation_time_1e18_per_ohm_m_s": {"900 K": 0.00016}, "undoped_conductivity_over_relaxation_time_by_axis_1e18_per_ohm_m_s": {"best conducting": {"900 K": 0.00022}, "second": {"900 K": 0.00013}, "third": {"900 K": 0.00012}}, "undoped_carriers_of_each_sign_per_cm3": {"900 K": 5100000000000000.0}, "fermi_level_below_the_valence_band_top_eV": {"300 K": [-0.11, -0.05, 0.02, 0.13], "600 K": [-0.29, -0.18, -0.05, 0.1], "900 K": [-0.51, -0.33, -0.15, 0.05]}, "conductivity_mass_in_electron_masses": {"300 K": [1.0, 1.0, 1.1, 1.5], "600 K": [1.4, 1.5, 1.5, 1.9], "900 K": [2.0, 2.0, 2.0, 2.5]}, "seebeck_mass_in_electron_masses": {"300 K": [2.2, 2.2, 2.2, 2.4], "600 K": [2.4, 2.4, 2.4, 2.3], "900 K": [2.4, 2.4, 2.4, 2.3]}, "highest_power_factor_over_relaxation_time_1e10_W_per_m_K2_s": {"300 K": 13, "600 K": 25, "900 K": 31}, "doping_at_that_power_factor_per_cm3": {"300 K": 3e+20, "600 K": 5e+20, "900 K": 8e+20}, "seebeck_coefficient_at_that_power_factor_microvolt_per_K": {"300 K": 139, "600 K": 173, "900 K": 184}, "gap_of_these_bands_eV": 1.76}, "structure": {"cell": {"a": 4.248, "b": 9.823, "c": 13.172, "beta": 108.32}, "sites": [["Sb", "4e", 0.1125, 0.1781, 0.4885], ["Sb", "4e", 0.3911, 0.1751, 0.7625], ["S", "4e", 0.0843, 0.6071, 0.6017], ["S", "4e", 0.3576, 0.1018, 0.348], ["S", "4e", 0.4101, 0.7072, 0.3767]], "relaxed_in": "r²SCAN+rVV10", "starting_structure": "a calculated one from the Open Quantum Materials Database"}, "ground_state": {"method": "r²SCAN+rVV10", "program": "dft", "energy_above_hull_meV_per_atom": 34, "magnetic_order": "none"}, "notes_on_the_results": {"notes": ["The bands have a gap of 1.76 eV, against a gap of 1.79 eV without spin–orbit coupling.", "The sums count the calculated bands' states within 1.2 eV of the band edges, with BoltzTraP2's limit on the Fermi function's argument (fd._FD_XMAX) set to 60. For the second set, our script finds the mean squared velocity at each energy in bins of 0.005 meV, on up to eight randomly shifted k-meshes.", "BoltzTraP2 interpolated the bands from 1,612 k-points that symmetry leaves distinct, and misses further points near the edges by about 1 meV. The crystal's lattice planes lie up to 12.5 Å apart, so each k-point near a band edge was put on a line of 16 across the zone, at right angles to those planes. As a check, the sums were repeated with lines of half as many, and with a Fourier series that is smoother from one line to the next, each time with other random shifts. That changes the given tables of Seebeck coefficients and conductivities by 5% or less, with a coefficient's size taken as at least 86 μV/K and at most 500.", "The undoped values hang on the gap, and the coefficient above all on the assumption that electrons and holes have the same relaxation time. At 900 K they hold only for a perfect crystal, since a real one's defects can outnumber so few carriers. At 300 and 600 K so few carriers cross the gap that they aren't given.", "The remaining notes are on the crystal's structure and ground state.", "The crystal lies 34 meV per atom above another structure of this formula, one from the Materials Project in space group Pnma, whose strongest bonds, judged by their lengths, form chains."]}, "run_times": {"this_property": ["r²SCAN single point (20 atoms, 20 k-points): 14 s on 4 vCPUs (AMD EPYC).", "r²SCAN single point (20 atoms, 84 k-points): 14 s on 16 vCPUs (AMD EPYC).", "r²SCAN single point with band energies, 3 runs (20 atoms, 20 k-points): from 7 s (bands at 17 k-points) to 15 s (bands at 71 k-points) on 16 vCPUs (AMD EPYC), summing to 30 s.", "r²SCAN+SOC single point with band energies, 3 runs (20 atoms, 20 k-points): from 29 s (bands at 30 k-points) to 2.7 min (bands at 180 k-points) on 16 vCPUs (AMD EPYC), summing to 5.0 min.", "r²SCAN+SOC single point with band energies, 7 runs (20 atoms, 20 k-points): from 2.0 min to 7.9 min (both of those: bands at 182 k-points) on 16 vCPUs (Intel Xeon), summing to 23 min.", "BoltzTraP2, band interpolation and Boltzmann transport, 3 runs (20 atoms, 20 bands): from 27 s to 60 s (both of those: 1,612 irreducible k-points) on 4 vCPUs, summing to 2.1 min.", "Together these used 7.9 vCPU-hours."]}}